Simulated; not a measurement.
{"material": "amorphous Al₇₁Lu₁₄Mg₁₀La₅ oxide", "family": "amorphous high-κ oxides", "design": {"base": "Al", "second": "Mg", "second_percent": 10, "third": "Lu", "third_percent": 14, "fourth": "La", "fourth_percent": 5, "nitrogen": 0}, "nominal_atomic_percent": {"Al": 28.98, "La": 2.04, "Lu": 5.71, "Mg": 4.08, "O": 59.18}, "method": "The learned potential PET-MAD-S 1.6 cooled 6 melts of about 100 atoms (starting temperature 3100 to 3800 K) at 67 to 84 K/ps, with its pressure corrected to DFT's, to 45% of their starting temperature, and then to 300 K in a few ps. r²SCAN+rVV10 then relaxed each glass's atoms and volume at 0 K. Springs kept the hot anions from pairing. So fast a quench leaves more disorder than a real glass has, and the composition may really crystallise or unmix. VASP then calculated the cells in r²SCAN+rVV10 at one k-point, without spin. A cell counts as relaxed if no force is over 0.15 eV/Å. A learned potential proposes how the ions follow a strain or a field, and directions in which it slides are pinned. That can leave one cell's modulus a fifth too high. The moduli are Voigt's averages, an upper bound. Neighbours are counted within 1.32 times the cation's usual distance to its three nearest anions, and their means are over the cations. The mean bond length averages each kind of bond's median. The formation energy is from the elements' crystals and molecules, whose runs had their own cutoff and k-meshes, with no correction. ε∞ and the Born charges are plain r²SCAN's. The spectrum is VASP's r²SCAN+U, with a U of 3 eV on La's 4f shell, in Dudarev's form. It is of independent electrons on a 2×2×2 mesh, with the empty bands raised by HSE06's shift from r²SCAN+U's levels. Tauc's line is fitted where α is 30,000 to 200,000 per cm, and no gap is given where it ends well below the cells' lowest transitions. The index is at 633 nm, from ε∞ in a finite field, with that spectrum's dispersion.", "check_against_measurements": {"summary": "Against measurements on dense films and bulk glasses of oxides and oxynitrides, this method's mean error, and its root-mean-square error in a change, were: density 1% low and 5% (45 cases); Young's modulus 18% low and 21% (29 cases); index 1% high and 3% (34 cases); dielectric constant κ 3% low and 37% (76 cases); Tauc gap 13% low and 23% (31 cases, and 1 with no value). Over amorphous materials of all sorts, they were 1% high and 2% for 50 bond lengths, and 1% high and 13% for 53 coordination numbers. No formation energy or thermal conductivity was compared. Those cases had no U on La, so the Tauc gap and the index with it haven't been compared with measurements.", "properties": {"density": {"bar": "met", "least_change_taken_as_resolved": "12%"}, "Young's modulus": {"bar": "missed, with an error in a change of 21% (23% among films), against a bar of 11% and 64% for predicting no change", "least_change_taken_as_resolved": "26%"}, "refractive index": {"bar": "missed, with an error in a change of 4.1% among films, against a bar of 3.5% and 19% for predicting no change", "least_change_taken_as_resolved": "7%"}, "dielectric constant κ": {"bar": "missed, with an error in a change of 37% (45% among films), against a bar of 15% and 90% for predicting no change", "least_change_taken_as_resolved": "57%"}, "Tauc gap": {"bar": "missed, with an error in a change of 23%, against a bar of 9% and 39% for predicting no change", "least_change_taken_as_resolved": "26%"}, "mean bond length": {"bar": "missed, with an error in a change of 2.7% among films, against a bar of 2% and 22% for predicting no change", "least_change_taken_as_resolved": "4%"}, "mean coordination number": {"bar": "missed, with an error in a change of 13% (15% among films), against a bar of 10% and 69% for predicting no change", "least_change_taken_as_resolved": "17%"}}}, "density_g_per_cm3": {"mean": 4.327, "standard_error": 0.067, "cells": 6}, "youngs_modulus_gpa": {"mean": 130.201, "standard_error": 4.189, "cells": 6}, "refractive_index": {"mean": 1.733, "standard_error": 0.012, "cells": 4}, "static_dielectric_constant": {"mean": 9.655, "standard_error": 0.38, "cells": 4}, "tauc_gap_ev": {"mean": 5.537, "standard_error": 0.037, "cells": 4}, "mean_coordination": {"mean": 4.824, "standard_error": 0.055, "cells": 6}, "mean_bond_length_angstrom": {"mean": 1.951, "standard_error": 0.005, "cells": 6}, "formation_energy_ev_per_atom": {"mean": -3.303, "standard_error": 0.005, "cells": 6}, "reuss_lower_bound_on_youngs_modulus_gpa": 121.643, "neighbours": {"Al": {"O": {"number": 4.356, "median_distance_angstrom": 1.79}}, "La": {"O": {"number": 7.167, "median_distance_angstrom": 2.507}}, "Lu": {"O": {"number": 6.265, "median_distance_angstrom": 2.254}}, "Mg": {"O": {"number": 5.0, "median_distance_angstrom": 2.035}}, "O": {"Al": {"number": 2.135, "median_distance_angstrom": 1.79}, "La": {"number": 0.242, "median_distance_angstrom": 2.507}, "Lu": {"number": 0.6, "median_distance_angstrom": 2.254}, "Mg": {"number": 0.352, "median_distance_angstrom": 2.035}}}, "spectrum": {"note": "Near and below the gap it includes the defect states that so fast a quench leaves.", "photon_energy_ev": [4.5, 5.0, 5.5, 6.0, 6.5, 7.0, 7.5, 8.0, 8.5], "epsilon_2": [0.0, 0.005, 0.031, 0.111, 0.273, 0.487, 0.864, 1.343, 1.916]}, "notes_on_the_results": {"remarks": ["HSE06's highest filled and lowest empty levels at Γ, which may be a defect's, lie 5.23, 4.87, 4.98, 4.85 eV apart in the cells. It puts the six levels on each side of the gap 1.18 eV further apart, on average, than r²SCAN+U does.", "Tauc's line is fitted to the cells' mean r²SCAN+U spectrum of independent electrons, raised by that much, where α is 30,000 to 200,000 cm⁻¹. α first reaches 10,000 cm⁻¹ at 5.70 eV and 100,000 cm⁻¹ at 7.15 eV.", "The cells' own indices are 1.736, 1.727, 1.706, 1.762, and those cells' mean density is 4.331 g/cm³."]}, "run_times": ["melt and quench on the learned potential PET-MAD-S 1.6 (with VASP's single points, to correct its pressure), 6 runs (98 to 103 atoms): 2,829 to 4,994 s each on 4 vCPUs (Intel Xeon).", "r²SCAN+rVV10 relaxation in VASP, 6 runs (98 to 103 atoms): 415 to 2,533 s each on 16 vCPUs (AMD EPYC, Intel Xeon).", "r²SCAN response to a field in VASP, 4 runs (98 to 103 atoms): 1,729 to 5,427 s each on 16 vCPUs (AMD EPYC).", "r²SCAN+rVV10 force constants in VASP, 4 runs (98 to 103 atoms): 649 to 817 s each on 16 vCPUs (AMD EPYC, Intel Xeon).", "r²SCAN+rVV10 elastic constants in VASP, 6 runs (98 to 103 atoms): 1,026 to 1,837 s each on 16 vCPUs (AMD EPYC).", "HSE06 levels in VASP, 4 runs (98 to 103 atoms): 223 to 255 s each on 16 vCPUs (AMD EPYC).", "r²SCAN+U levels in VASP, 4 runs (98 to 103 atoms): 204 to 222 s each on 4 vCPUs (AMD EPYC).", "r²SCAN+U optical spectrum in VASP, 4 runs (98 to 103 atoms): 457 to 872 s each on 16 vCPUs (AMD EPYC)."]}